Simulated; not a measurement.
{"formula": "Ca4IrAu", "space_group": "C2/c", "property": "plasma frequency and Fermi velocity", "method": {"name": "r²SCAN", "program": "The DFT code and BoltzTraP2 26.3.1", "known_error": "In our tests on 28 metals, its plasma frequencies missed the measured ones by 13% in the median and were mostly too high, most of all in the magnets Fe and FeSn, at 1.7 and 2.6 times the measured."}, "notes": ["BoltzTraP2 interpolated the bands from 1268 irreducible k-points. The sums over the Fermi surface are at 300 K, without spin–orbit coupling. The plasma frequency is Drude's, unscreened. All electrons are taken to have one mean free path λ, which isn't calculated. Correlations that make electrons heavier are left out."], "structure": {"cell": {"a": 9.244, "b": 13.486, "c": 6.399, "beta": 122.38}, "sites": [["Ca", "8f", 0.119, 0.1716, 0.0885], ["Ca", "8f", 0.2073, 0.4398, 0.2781], ["Ir", "4e", 0, 0.0014, 0.25], ["Au", "4e", 0, 0.6372, 0.25]], "relaxed_in": "r²SCAN", "starting_structure": "a calculated one from the Alexandria database"}, "values": {"plasma_frequency_eV": 2.54, "rms_fermi_velocity_1e5_m_per_s": 3.74, "resistivity_times_mean_free_path_1e-16_ohm_m2": 30.7, "lowest_plasma_frequency_eV": 2.23, "highest_plasma_frequency_eV": 3.03, "resistivity_times_mean_free_path_along_best_axis_1e-16_ohm_m2": 21.9, "resistivity_times_mean_free_path_along_worst_axis_1e-16_ohm_m2": 39.3}, "ground_state": {"method": "r²SCAN", "program": "dft", "energy_above_hull_meV_per_atom": 0, "magnetic_order": "none"}, "notes_on_the_results": {"notes": ["The plasma frequency is 3.03 eV at 10° from the normal to the ab plane, 2.28 along b and 2.23 at 10° from a, with a root mean square of 2.54. On their own k-mesh, these sums have 0.50 states per eV and atom at the Fermi level.", "The resistivity times λ is 21.9 × 10⁻¹⁶ Ω m² at 15° from the normal to the ab plane, 37.4 at 15° from a and 39.3 along b, with a harmonic mean of 30.7."]}, "run_times": {"this_property": ["r²SCAN single point with band energies, 8 runs (12 atoms, 150 k-points): from 13 s (bands at 74 k-points) to 40 s (bands at 634 k-points) on 16 vCPUs, summing to 3.8 min.", "BoltzTraP2, band interpolation and Boltzmann transport, 4 runs (12 atoms): from 3 s (6 bands, 74 irreducible k-points) to 10 s (7 bands, 1,268 irreducible k-points) on 4 vCPUs (Intel Xeon), summing to 20 s.", "Together these used 62 vCPU-minutes."]}}